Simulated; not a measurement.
{"film": "PtSi", "face": "PtSi(011)", "precursor": "PtF6", "co_reactants": ["SiHCl3", "H2"], "about": "A calculated cycle of thermal atomic layer deposition (ALD), in growth on one face of the film itself, so it says nothing of nucleation on another material. Its values are calculated, and use a measurement only where they say so. The precursor and the process may never have been tried, and volatility wasn't calculated. * marks an adsorbed species, (g) a gas and (s) a solid. Formulas show which atoms are joined, and no multiple bonds.", "caveat": "In rev-vdW-DF2's tests of this slab with Cl, CO and an adatom, a finer k-mesh than the energies' moved an energy of adsorption by up to 0.02 eV (1.4%), and more held layers by 0.11 eV (9.7%), where the percentages are of those energies' mean size.", "series": ["Thermal ALD on PtSi(011) with SiHCl3 and then H2, in which the metal's precursor changes", "Thermal ALD on PtSi(011) from PtF6, in which the co-reactant changes", "Thermal ALD from PtF6 and SiHCl3 and then H2, in which the film or its face changes"], "conditions": "PtF6 at 10 Pa for 2 s, then SiHCl3 at 100 Pa for 10 s, then H2 at 100 Pa for 10 s, each followed by 5 s in vacuum.", "method": {"slab": "The slab was cut from the crystal at rev-vdW-DF2's lattice (a = 5.657, b = 3.626, c = 5.967 Å), and is 8.2 Å thick, with its lowest 50% of atoms held and Si outermost. In rev-vdW-DF2 it had the lowest surface energy of 37 endings of 9 low-index faces that aren't polar, each in its smallest cell, at chemical potentials midway between those of the film's equilibria with its two neighbouring solids.", "dft": "Plane-wave PAW DFT in our DFT code. Each adsorbed fragment and each step was calculated alone on a slab about 11 to 14 Å wide. Learned potentials proposed poses and paths, and rev-vdW-DF2 gave the structures and the adsorbates' harmonic vibrations. r²SCAN+rVV10, optB88-vdW and RPBE are single points on those. optB88-vdW is close kin to rev-vdW-DF2, so their agreement shows little. RPBE has no dispersion, and can leave a molecule unbound on those structures, which acts as a false barrier to its landing, so its kinetics means little for bulky precursors.", "network": "The steps were listed by rule: the loss of each ligand, the scissions of small fragments, chosen transfers of H and of ligands, and the ways to volatile products. A step outside that list may be faster. A metal complex or silane that any of our cycles doses is taken only in the pose in which it lands, even where a step makes it on the face. Some have a form that is lower by 0.2 to about 2 eV, so such a step can be far too slow.", "rates": "Harmonic transition-state theory, on the adsorbates' own modes less a saddle's lowest, with those under 50 cm⁻¹ raised to that, and ideal gases with their full entropy. There's no tunnelling, and equivalent paths count once. Diffusion and a molecule's landing in its adsorbed state are assumed to have no barrier. An atom joins or leaves a solid, with no barrier, as a bare adatom. On a flat face a lone one usually lies well above the solid, so the last ligand may leave more easily at a real step or island. A metal atom can also do so with one of the face's O, as at a kink, and in a further run with one halogen. Either can give etching, which may or may not be real. Where DFT's layers of a compound film's own elements, or of Al or Zn, gather into islands, atoms also pass straight between those and the solids, which can speed etching as well as growth, though a step's values are a lone adatom's. Other atoms first have to leave theirs.", "simulation": "Our own mean-field rate equations, with 15 sites a nm² and nothing fitted to measurements, ran from the clean face for up to 100 cycles. Residues can go on building up for thousands, so even a growth that isn't marked as still changing may later fall, or stop. By-products never return, one with a metal, Si or B but no C or H leaves no faster than its vapour pressure in that functional allows (where it isn't also a reactant, and the calculated solids and 100 Pa of O2 can make it up; RPBE's is often many powers of ten above the others', and can give false etching), and the face keeps its structure. In a cycle, residues stay on top and block the face, and a solid that their chemical potentials favour is only noted. The precursor was also run by itself, on the steps that all its cycles on this face share, and once more with its metal's carbides, nitrides, oxides and phosphides free to grow and one atomic layer of the film within reach. Any carbon of its own can also become graphite, with no barrier, in a third such run, and in no other. In those three its own O, and its N except on a nitride, are crowded as its other fragments are. No other solid has a surface of its own, so the model can miss the growth of an oxide that ends a real window. The cycles ended sooner only where they repeated exactly, or were very slow to integrate. Any others are marked as still changing if their deposit varied by over 5% plus 0.005 atoms a nm² in the last 30, unless they swing. A swing's mean can depend on the time steps. The metal and each calculated compound of the film's two elements can grow, with no barrier to nucleation or to mixing, though a bare metal atom reaches a compound only through its pure solid, and one atomic layer of the earlier film can react in each cycle, or in the whole of a reactant's run by itself. Many windows rest on that depth. Pt2Si3 is left out, as it's unstable to PtSi and Si at 300 °C in all four functionals. Si or B that nothing takes up stays adsorbed, so its dose limits itself by assumption. Bare foreign adatoms that are under 1e-20 a site name no solid, unless the face also holds islands of them, or bare carbon chains. A gas whose solids weren't calculated is assumed to have another halide's vapour pressure: PtCl2 takes PtI2's. In rev-vdW-DF2 at 300 °C, 37 pairs of one metal's like chlorides, bromides and iodides, of which at least one was under 100 Pa, differed by a mean 0.8 powers of ten (6% of the free energy of vaporisation), and Mo's and Rh's fluorides by up to 4.", "crowding": "A fragment's binding weakens as in DFT's layers of it, or of one with the same two or more atoms other than H, and steeply beyond the densest, which a small cell can make too sharp for a large ligand. Any other, and NH3, is raised by the layer's spreading pressure times its van der Waals footprint, and if it's volatile by at most its binding. Any attraction in DFT's layers is left out, unless single atoms gather into islands. A gas with a calculated vapour pressure counts as volatile above 1e-4 Pa, a sharp switch that can itself start or stop the growth. Only this cycle's own layers lend their curves, so another cycle on this face may crowd the same fragment differently. A molecule that may lie on top of the layer takes almost no room, so one that evaporates slowly can pile up past a layer. A metal complex's saddle is raised as its reactants are, and any other by the mean of its two sides. There are no hydrogen bonds between unlike species, so NH3 and H2O are hindered too much. In 5678 of our rev-vdW-DF2 calculations of a fragment or a saddle in a layer of another, made after this rule was chosen, the mean rise was 0.52 eV, and 0.80 eV by this rule, whose mean error was 0.50 eV (77% of the rises' mean size). 40% of those layers were of O, CO, Cl or F, and 75% on pure metals. A full layer can jam, since a step's products need their whole size in it, which can give a false lack of growth. Growth can be very sensitive to those sizes: making one residue 7% smaller cut one cycle's a hundredfold, and giving fragments that differ only in H their own sizes, in place of one, moved some onsets by over 200 K, in several functionals alike. The model also assumes that H crowds only H, that bare metal atoms crowd only each other, that a co-reactant's own O, N, halogen, Si, B, Al or Zn species crowd only each other (but for O beside a halide or oxide precursor), and that all the rest crowd each other. In DFT's layers those groups do crowd each other. The assumption stands in for a real layer's defects and for reactions on top of it, so the groups' amounts can add up to more than a real face holds. One further run has a single group."}, "checks_against_measurements": ["This model missed our pass mark against published processes (70% of each outcome right, and temperatures within 50 K, better than guessing their median and 75% in order). So did an earlier version, whose cases guided its changes. It ran at its own doses, on flat faces, and is fitted to no case, but wasn't built blind to any. Growth counted, self-limited or not, at any temperature that the paper tried, unless one foreign solid stayed favoured. The figures are rev-vdW-DF2's. Its new cases are too few for a pass. Of 6 processes that grew the metal, it grew it in 3, but all of those are just old cases with one more dose. In 6 that grew an oxide or a nitride, it grew no metal, but nothing else either. For 7 precursors, its temperatures of decomposition were a mean 219 K from the published ones (42% of the absolute temperature; +162 K with its sign), or 120 K (23%; +40 K) if their carbon can become graphite, against 85 K for guessing their median. Many of the published ones are only upper bounds, and one is disputed. On the old cases, which are no test of the changes, it grew the metal in 19 of the 24 that did (RPBE in 4, and rev-vdW-DF2 in 2 if every adsorbate crowds every other), and wrongly in 3 of the 11 that didn't. It was off by 78 K (16%; +58 K) in 18 lowest reported temperatures of growth, against 47 K for guessing, and by 267 K (50%; +255 K) in 8 of decomposition, or 126 K (24%; +37 K) with graphite, against 86 K. Temperatures outside 50 to 650 °C count as those ends, and without graphite 9 of the 15 precursors didn't decompose below 650 °C. Most of the processes that grew the metal burn the ligands of Ru, Rh or Ir, and none confirms the model's growth from a chloride, or of a silicide or an aluminide.", "Against the tabulated enthalpies of 26 whole reactions of 12 precursors (halides, carbonyls and RuO₄), for each molecule of precursor, the mean absolute error was 1.57 eV (47% of the mean size) in rev-vdW-DF2, 1.59 (47%) in r²SCAN+rVV10, 1.94 (57%) in optB88-vdW and 1.76 (52%) in RPBE. Every one was too far uphill in every method, so the methods' spread doesn't show this error. VASP repeated three of them in all but RPBE, and was a further 0.05 to 0.36 eV uphill (2% to 13% of the error). In rev-vdW-DF2, 93 differences between them of over 0.3 eV (5.1 on average) were 15% off, and 95% had the right sign. So rev-vdW-DF2 missed our pass mark (0.5 eV and 15%). For 3 that burn two precursors' ligands, the mean absolute error was 5.53 eV (8.9% of the mean size) in rev-vdW-DF2, 4.46 (7.1%) in r²SCAN+rVV10, 5.67 (9.1%) in optB88-vdW and 4.88 (7.8%) in RPBE. So rev-vdW-DF2 missed our pass mark (the same).", "Against 15 barriers of small molecules on Ru, Rh, Ir and NiAl, derived from measurements (three are those of functionals that match molecular beams, one of them RPBE), the mean absolute error was 0.41 eV (46% of the mean size) in rev-vdW-DF2, 0.50 (55%) in r²SCAN+rVV10, 0.35 (39%) in optB88-vdW and 0.16 (18%) in RPBE. On average rev-vdW-DF2 put the 7 from the gas 0.56 eV (77%) too low, the 5 splittings on the surface 0.29 eV (31%) too low and the 3 recombinations 0.28 eV (22%) too high. In rev-vdW-DF2, 29 differences between them of over 0.2 eV (0.87 on average) were 58% off, and 86% had the right sign. So rev-vdW-DF2 missed our pass mark (0.2 eV and 25%, with differences under 50% off and 85% right in sign). RPBE met it. Trends between faces are barely tested. No measured case had a halogen, a precursor or a large ligand, or was on Mo or a silicide.", "Against 9 binding energies of H, O and small molecules on Ru, Rh and Ir, derived from measurements, the mean absolute error was 0.33 eV (29% of the mean size) in rev-vdW-DF2, 0.49 (43%) in r²SCAN+rVV10, 0.33 (29%) in optB88-vdW and 0.29 (25%) in RPBE. In rev-vdW-DF2, all of them were too strong. RPBE's error is mostly that of NH₃ and two alkanes, which it binds too weakly or not at all. In rev-vdW-DF2, 7 differences between them of over 0.2 eV (0.61 on average) were 25% off, and 100% had the right sign. So rev-vdW-DF2 missed our pass mark (0.2 eV and 25%, with differences under 50% off and 85% right in sign). Trends between faces are barely tested. No measured case had a halogen, a precursor or a large ligand, or was on Mo or a compound."], "this_network": {"fragments": 48, "steps": {"with a saddle": 59, "with no saddle on their lowest proposed path": 4, "with an estimated top": 3, "dropped, since a fragment of theirs falls apart by itself": 3}, "layers": 9}, "how_steps_are_given": "Each functional's list is the reaction energy and the barrier (electronic, in eV), and log10 of the rate constant per second at 200, 300 and 400 °C. All are for the bare face, and count from reactants that lie apart, so crowding changes them. A rate is the constant times each reactant's coverage, and a landing's is for one site at its dose's pressure. The bonds and the prefactor are rev-vdW-DF2's, and the prefactor goes with the electronic barrier at 300 °C. The lists of fastest steps rank only scissions, chosen transfers and desorption, and not additions or most other reverse steps, which may be faster.", "cycle": {"simulation": "rev-vdW-DF2's at 375 °C", "outcome": "self-limited growth, off the film's composition", "its last cycle's balance for each Pt atom, to two figures, without traces but with side reactions, which an endless supply of gas can make huge": "3.7 PtF6(g) + 0.074 SiHCl3(g) + 4.2 H2(g) → Pt(s) + 0.067 PtF5(g) + 2.6 PtF4(g) + 0.053 SiF4(g) + 1.3 F2(g) + 0.17 HCl(g) + 8.3 HF(g) + 0.054 F(g)", "doubt": "For its gases to leave at 375 °C, the model's crowding has to weaken their binding: PtF4's by at least 3.2 eV and F2's by at least 6.8 eV. On a real face they may stay, or react in another way.", "route": "One closed route along that cycle's net flows, for one unit of Pt. Others run beside it, so its net reaction needn't be the balance. On balance this route takes up no SiHCl3.", "net": {"reaction": "PtF6(g) + 3 H2(g) → Pt(s) + 6 HF(g)", "electronic energy, and free energy at 200, 300 and 400 °C with each gas at 1 bar, in eV": {"rev-vdW-DF2": [-8.58, -9.71, -10.02, -10.33], "r²SCAN+rVV10": [-8.78, -9.91, -10.22, -10.53], "optB88-vdW": [-8.26, -9.39, -9.7, -10.01], "RPBE": [-8.58, -9.7, -10.02, -10.33]}, "agreement": "The functionals agree on the sign at 300 °C, where they differ by up to 0.52 eV, or 5% of its mean size.", "by_other_methods": {"about": "Enthalpy at 298 K, partly from measurement. The gases and the solid's free atoms are in each method, in Gaussians, with rev-vdW-DF2's vibrations. The atoms condense by their elements' measured enthalpies of sublimation (CRC Handbook, 2000), and a compound forms from its elements in rev-vdW-DF2. It has no spin–orbit coupling, whose lowering of a heavy atom would put deposition further downhill. No rate or simulation uses it. Against the tabulated enthalpies of 12 reductions of gaseous halides and oxides by H₂, the mean absolute error was 0.46 eV (20% of the mean size) in ωB97M-V, 0.55 (23%) in ωB97M(2) and 0.35 (15%) in CCSD(T). So ωB97M-V missed our pass mark (0.5 eV and 15%). On the 26 reactions by which the slabs' methods were checked, the mean absolute error was 0.72 eV (21% of the mean size) in ωB97M-V, 0.85 (25%) in ωB97M(2) and 0.32 (9.4%) in CCSD(T). On the 3 that burn ligands, the mean absolute error was 1.68 eV (2.7% of the mean size) in ωB97M-V, 1.68 (2.7%) in ωB97M(2) and 0.32 (2.1%) in CCSD(T) (on the 1 that gave a value). No scored case had Rh or Ir.", "enthalpy_at_25_°C_eV": {"CCSD(T)": -11.53, "ωB97M-V": -11.27, "ωB97M(2)": -10.77}}}, "doses": [{"dose": "PtF6", "sum": "PtF6(g) → Pt(s) + 6 F*", "steps": [{"step": "PtF6(g) → PtF6*", "rev-vdW-DF2": [-6.41, 0.0, 3.7, 3.6, 3.6], "r²SCAN+rVV10": [-7.24, 0.0, 3.7, 3.6, 3.6], "optB88-vdW": [-6.62, 0.0, 3.7, 3.6, 3.6], "RPBE": [-5.53, 0.0, 3.7, 3.6, 3.6]}, {"step": "PtF6* → PtF4* + 2 F*, with no saddle by assumption", "note": "Many starts of PtF6* fell apart as they relaxed on the learned potential PET-MAD, so the simulation lets it split and rejoin with no saddle, beside any path that has one. DFT didn't test that.", "reaction_energy_eV": {"rev-vdW-DF2": -5.5, "r²SCAN+rVV10": -5.87, "optB88-vdW": -5.48, "RPBE": -5.36}}, {"step": "PtF4* → PtF3* + F*", "note": "In DFT further bonds parted beyond its top.", "rev-vdW-DF2": [-1.56, 0.06, 12.2, 12.4, 12.4], "r²SCAN+rVV10": [-1.57, 0.14, 11.4, 11.7, 11.9], "optB88-vdW": [-1.54, 0.05, 12.4, 12.5, 12.5], "RPBE": [-1.74, 0.16, 11.3, 11.5, 11.7], "bonds_at_the_saddle": "Pt–F 2.30 Å", "log10_prefactor": 12.9}, {"step": "PtF3* → PtF2* + F*", "rev-vdW-DF2": [-1.18, 0.01, 12.7, 12.7, 12.7], "r²SCAN+rVV10": [-1.17, 0.03, 12.5, 12.6, 12.6], "optB88-vdW": [-1.16, 0.0, 12.8, 12.8, 12.8], "RPBE": [-1.26, 0.0, 13.0, 13.0, 13.0], "bonds_at_the_saddle": "Pt–F 2.59 Å", "log10_prefactor": 12.8}, {"step": "PtF2* → PtF* + F*", "note": "Its lowest proposed path had no saddle. Any further barrier is the height of a pose on that path over the lowest one.", "rev-vdW-DF2": [-2.61, 0.0, 13.0, 13.1, 13.1], "r²SCAN+rVV10": [-2.87, 0.0, 13.0, 13.1, 13.1], "optB88-vdW": [-2.52, 0.0, 13.0, 13.1, 13.1], "RPBE": [-2.7, 0.0, 13.0, 13.1, 13.1], "log10_prefactor": 13.1}, {"step": "PtF* → Pt* + F*", "note": "Its lowest proposed path had no saddle. Any further barrier is the height of a pose on that path over the lowest one.", "rev-vdW-DF2": [-1.6, 0.0, 13.0, 13.1, 13.1], "r²SCAN+rVV10": [-1.74, 0.0, 13.0, 13.1, 13.1], "optB88-vdW": [-1.61, 0.0, 13.0, 13.1, 13.1], "RPBE": [-1.28, 0.0, 13.0, 13.1, 13.1], "log10_prefactor": 13.1}, {"step": "Pt* → Pt(s)", "reaction_energy_eV": {"rev-vdW-DF2": -0.51, "r²SCAN+rVV10": -0.51, "optB88-vdW": -0.49, "RPBE": -0.42}}]}, {"dose": "H2", "sum": "3 H2(g) + 6 F* → 6 HF(g)", "steps": [{"step": "H2(g) → H2*", "times": "3", "rev-vdW-DF2": [-0.05, 0.0, 5.8, 5.7, 5.7], "r²SCAN+rVV10": [-0.05, 0.0, 5.8, 5.7, 5.7], "optB88-vdW": [-0.07, 0.0, 5.8, 5.7, 5.7], "RPBE": [0.01, 0.01, 5.8, 5.7, 5.7]}, {"step": "H2* → 2 H*", "times": "3", "rev-vdW-DF2": [-1.23, 0.43, 6.1, 6.7, 7.1], "r²SCAN+rVV10": [-1.59, 0.31, 7.4, 7.8, 8.0], "optB88-vdW": [-1.2, 0.5, 5.3, 6.1, 6.6], "RPBE": [-1.2, 0.5, 5.4, 6.1, 6.6], "bonds_at_the_saddle": "H–H 0.98 Å", "log10_prefactor": 10.5}, {"step": "F* + H* → HF*", "times": "6", "rev-vdW-DF2": [2.21, 2.48, -13.0, -8.4, -5.2], "r²SCAN+rVV10": [2.59, 2.81, -16.5, -11.3, -7.7], "optB88-vdW": [2.24, 2.57, -13.9, -9.2, -5.8], "RPBE": [2.17, 2.56, -13.8, -9.1, -5.8], "bonds_at_the_saddle": "F–H 1.07 Å", "log10_prefactor": 13.4}, {"step": "HF* → HF(g)", "times": "6", "rev-vdW-DF2": [0.23, 0.23, 11.7, 12.0, 12.2], "r²SCAN+rVV10": [0.26, 0.26, 11.4, 11.7, 11.9], "optB88-vdW": [0.26, 0.26, 11.4, 11.7, 11.9], "RPBE": [0.05, 0.05, 13.0, 13.1, 13.1], "log10_prefactor": 14.0}]}]}, "competing_reactions": {"fastest_steps_of_each_reactant_and_ligand": {"PtF6*": [{"step": "PtF6* → PtF4* + 2 F*, with no saddle by assumption", "values": "as above"}, {"step": "PtF6* → PtF5* + F*", "note": "In DFT further bonds parted beyond its top.", "rev-vdW-DF2": [-2.5, 0.02, 12.8, 12.9, 12.9], "r²SCAN+rVV10": [-2.63, 0.06, 12.4, 12.5, 12.6], "optB88-vdW": [-2.47, 0.01, 13.0, 13.0, 13.0], "RPBE": [-2.3, 0.0, 13.0, 13.1, 13.1], "bonds_at_the_saddle": "Pt–F 2.37 Å", "log10_prefactor": 13.1}, {"step": "PtF6* + Si* → PtF5* + SiF*", "note": "Its top is the highest of several saddles.", "rev-vdW-DF2": [-2.22, 4.2, 5.6, 6.6], "r²SCAN+rVV10": [-2.13, 0.9, 2.5, 4.2, 5.4], "optB88-vdW": [-2.23, 0.66, 5.0, 6.3, 7.2], "RPBE": [-1.92, 0.72, 4.5, 5.8, 6.7], "bonds_at_the_saddle": "Pt–F 2.18 Å, F–Si 3.34 Å", "log10_prefactor": 12.1}, {"step": "PtF6* → PtF6(g)", "rev-vdW-DF2": [6.41, 6.41, -51.1, -39.3, -31.1], "r²SCAN+rVV10": [7.24, 7.24, -59.9, -46.6, -37.3], "optB88-vdW": [6.62, 6.62, -53.3, -41.1, -32.7], "RPBE": [5.53, 5.53, -41.7, -31.6, -24.5], "log10_prefactor": 17.1}], "SiHCl3*": [{"step": "SiHCl3* → SiHCl3(g)", "rev-vdW-DF2": [0.37, 0.37, 12.6, 13.0, 13.1], "r²SCAN+rVV10": [0.42, 0.42, 12.1, 12.6, 13.0], "optB88-vdW": [0.49, 0.49, 11.3, 12.0, 12.5], "RPBE": [-0.23, 0.0, 13.0, 13.1, 13.1], "log10_prefactor": 16.3}, {"step": "SiHCl3* → SiCl3* + H*", "rev-vdW-DF2": [-1.34, 0.31, 9.5, 9.9, 10.2], "r²SCAN+rVV10": [-1.62, 0.29, 9.6, 10.0, 10.3], "optB88-vdW": [-1.28, 0.38, 8.7, 9.2, 9.7], "RPBE": [-1.25, 0.34, 9.1, 9.6, 10.0], "bonds_at_the_saddle": "Si–H 1.63 Å", "log10_prefactor": 12.6}, {"step": "SiHCl3* → SiHCl2* + Cl*", "rev-vdW-DF2": [-1.38, 0.47, 7.3, 8.2, 8.8], "r²SCAN+rVV10": [-1.63, 0.49, 7.1, 8.0, 8.7], "optB88-vdW": [-1.32, 0.49, 7.1, 8.1, 8.7], "RPBE": [-1.29, 0.69, 5.0, 6.3, 7.2], "bonds_at_the_saddle": "Si–Cl 2.13 Å", "log10_prefactor": 12.4}], "H2*": [{"step": "H2* → H2(g)", "rev-vdW-DF2": [0.05, 0.05, 11.8, 11.7, 11.6], "r²SCAN+rVV10": [0.05, 0.05, 11.8, 11.8, 11.7], "optB88-vdW": [0.07, 0.07, 11.6, 11.5, 11.5], "RPBE": [-0.01, 0.0, 12.4, 12.3, 12.1], "log10_prefactor": 12.2}, {"step": "H2* → 2 H*", "values": "as above"}, {"step": "H2* + F* → HF* + H*", "rev-vdW-DF2": [0.98, 1.64, -7.3, -4.4, -2.3], "r²SCAN+rVV10": [1.01, 1.66, -7.5, -4.5, -2.5], "optB88-vdW": [1.04, 1.75, -8.5, -5.4, -3.2], "RPBE": [0.97, 1.77, -8.6, -5.5, -3.3], "bonds_at_the_saddle": "H–H 1.09 Å, H–F 1.17 Å", "log10_prefactor": 10.0}]}, "the_precursor_alone": {"about": "One dose and purge of the precursor on the clean face at 400 °C, in rev-vdW-DF2's simulation.", "gases_given_off_less_taken_up_per_nm2": {"PtF6(g)": -9.4, "PtF4(g)": 6.0, "SiF4(g)": 4.9, "F2(g)": 0.87, "PtF5(g)": 0.18, "F(g)": 0.064}, "left_on_each_nm2": {"F*": 10, "Pt*": 5.5}, "doubt": "For its gases to leave at 400 °C, the model's crowding has to weaken their binding: PtF4's by at least 3.1 eV and F2's by at least 6.7 eV. On a real face they may stay, or react in another way.", "one_of_its_routes": "PtF6(g) → PtF4(g) + 2 F*", "steps": [{"step": "PtF6(g) → PtF6*", "values": "as above"}, {"step": "PtF6* → PtF4* + 2 F*, with no saddle by assumption", "values": "as above"}, {"step": "PtF4* → PtF4(g)", "rev-vdW-DF2": [5.53, 5.53, -41.2, -31.2, -24.1], "r²SCAN+rVV10": [6.19, 6.19, -48.3, -37.0, -29.0], "optB88-vdW": [5.65, 5.65, -42.6, -32.3, -25.0], "RPBE": [4.48, 4.48, -30.1, -21.9, -16.3], "log10_prefactor": 17.5}]}, "by_thermodynamics": {"about": "Each reactant's most favourable overall reaction by itself or with the film, whatever its rate, among the calculated solids and this network's gases, by rev-vdW-DF2's free energy at 300 °C.", "PtF6": {"reaction": "4 PtSi(s) + PtF6(g) → 5/2 Pt2Si(s) + 3/2 SiF4(g)", "electronic energy, and free energy at 200, 300 and 400 °C with each gas at 1 bar, in eV": {"rev-vdW-DF2": [-15.88, -16.01, -16.05, -16.08], "r²SCAN+rVV10": [-16.97, -17.1, -17.14, -17.17], "optB88-vdW": [-16.14, -16.28, -16.31, -16.35], "RPBE": [-15.67, -15.81, -15.84, -15.88]}, "agreement": "The functionals agree on the sign at 300 °C, where they differ by up to 1.30 eV, or 8% of its mean size."}, "SiHCl3": {"reaction": "SiHCl3(g) → 1/4 Si(s) + 3/4 SiCl4(g) + 1/2 H2(g)", "electronic energy, and free energy at 200, 300 and 400 °C with each gas at 1 bar, in eV": {"rev-vdW-DF2": [-0.01, -0.08, -0.09, -0.1], "r²SCAN+rVV10": [0.0, -0.07, -0.08, -0.09], "optB88-vdW": [0.0, -0.06, -0.07, -0.09], "RPBE": [0.08, 0.01, 0.0, -0.01]}, "agreement": "The functionals disagree on the sign at 300 °C, where they differ by up to 0.09 eV."}, "H2": "none"}, "decomposition_in_the_gas": {"method": "Single points in Gaussian bases in our DFT code, on PBE0-D3(BJ) structures, for the single steps that a search with the learned potential OrbMol-v2 found likeliest. Saddles have transition-state theory's rates, and bonds that break without one a ceiling, from rejoining at every collision. The rates are for 10 Pa of the vapour in 100 Pa of N2, and are forward ones alone, so less is lost where the products rejoin. Surfaces, chains and routes of several steps aren't counted, and can be far faster. Against 5 measured rates of silanes' and aluminium alkyls' eliminations at high pressure, the rates were off by a mean factor of 18.1 in ωB97M-V, 19.8 in PBE0-D3(BJ) and 86.0 in r²SCAN-D4. As free-energy barriers, in ωB97M-V, 8 differences between them of over 0.2 eV (0.68 on average) were 29% off, and 100% had the right sign. So ωB97M-V missed our pass mark (tenfold, with differences under 50% off and 85% right in sign). No transition metal's rate was checked, nor the slowing at low pressure. These rates aren't in the simulation.", "PtF6": {"fastest_at_400_°C": "PtF6 → PtF5 + F", "log10 of a ceiling on the calculated channels' forward rate per second at 200, 300 and 400 °C": {"ωB97M-V": [-3.0, -0.1, 1.7], "PBE0-D3(BJ)": [-5.3, -1.9, 0.3], "r²SCAN-D4": [-11.3, -6.4, -3.2], "ωB97M(2)": [-4.5, -1.3, 0.8], "CCSD(T)": [-3.0, -0.2, 1.7]}}, "SiHCl3": {"fastest_at_400_°C": "SiHCl3 → SiCl2 + HCl", "log10 of the calculated channels' forward rate per second at 200, 300 and 400 °C": {"ωB97M-V": [-18.0, -12.5, -8.6], "PBE0-D3(BJ)": [-16.2, -11.0, -7.4], "r²SCAN-D4": [-15.6, -10.5, -7.0], "ωB97M(2)": [-18.8, -13.1, -9.2], "CCSD(T)": [-18.4, -12.8, -8.9]}}, "H2": {"fastest_at_400_°C": "H2 → 2 H", "log10 of a ceiling on the calculated channels' forward rate per second at 200, 300 and 400 °C": {"ωB97M-V": [-39.8, -31.6, -25.8], "PBE0-D3(BJ)": [-38.0, -30.1, -24.5], "r²SCAN-D4": [-39.4, -31.3, -25.6], "ωB97M(2)": [-39.8, -31.6, -25.8], "CCSD(T)": [-40.2, -31.9, -26.1]}}}}, "simulated_growth": {"about": "Simulated every 25 °C. Growth is the metal's atoms a nm² in the last cycle, and counts from 0.15. It's unlimited, as in chemical vapour deposition, if it's over 30 or if a dose of the precursor by itself still deposits over a quarter as much after 200 to 1,900 s of it, on the shared steps, which lack any traps or routes that this cycle's add. That deposit may then still be changing, by tenfold or more. What one reactant deposits otherwise is named at about that share, and etching is a net loss of the metal. Such rates assume an endless supply of gas. Self-limited growth needn't be saturated, since the cycle may clear the residues that stop a reactant by itself. A window is where growth is self-limited, the metal's share of the deposit is within 9 at.% of the film's, the precursor doesn't go on depositing with its residues, and no foreign solid is named. One is named only if it's favoured at the end of every dose (in unlimited growth, of the precursor's), among the elements and the incomplete set of compounds, nearly all binary, that were calculated. The face also has to hold over one atom a nm² of each of its foreign elements, even if only in whole ligands, so a solid may be favoured within a window too. Of several, the one that gains most for each of its atoms is named, though another may be more stable. All four functionals put every checked deposition from a halide, a carbonyl or RuO4 too far uphill, by about half of its enthalpy's mean size, so a lack of growth, or etching, may be false even where they agree.", "doubt": "PtF4 or PtF5 leaves as fast as its vapour pressure in the model allows at 50 to 75 °C in rev-vdW-DF2; 150 to 225 °C in r²SCAN+rVV10; 100 to 150 °C in optB88-vdW. That rate is an upper bound, and the pressure can be several powers of ten off, so any etching, onset or end of growth there is unsure. Near or below the simulated amounts of Pt* and F*, DFT's layers rebuild the face or react, so their saturation is unsure, and a real face may go on reacting.", "rev-vdW-DF2": {"outcomes": {"50 to 325 °C": "no growth of PtSi", "350 to 650 °C": "self-limited growth, off the film's composition"}, "°C": [100, 150, 200, 250, 300, 350, 400], "Pt in a cycle": [0, 0, 0, 0, 0, 0.25, 0.67], "Si in a cycle": [0, 0, 0, 0, 0, 0, 0], "Pt from the precursor alone": [0, 0, 0, -0.0071, -0.034, -0.075, "etches all within reach"], "still_changing_in_the_last_cycle": "50 °C", "at_325_°C_where_the_cycles_give_no_growth": {"left_on_each_nm2": {"Pt*": 10, "F*": 9.7, "Cl*": 5.0, "H*": 1.2}, "most_limiting_step": "F* + H* → HF*, in the dose and purge of H2. Its barrier on the bare face is 2.48 eV. Made ten times faster both ways, it raises the growth a few cycles later from 5.9e-05 to 0.57, the most of 45 tried that pile up no residue. Over the last 20 of 200 more cycles the mean growth is 0.58 with that haste, and 0.079 without."}}, "r²SCAN+rVV10": {"outcomes": {"50 to 125 °C": "no growth of PtSi", "150 to 175 °C": "self-limited growth, off the film's composition", "200 to 400 °C": "no growth of PtSi", "425 to 650 °C": "self-limited growth, off the film's composition"}, "°C": [100, 150, 200, 250, 300, 350, 400], "Pt in a cycle": [0.013, 0.62, 0, 0, 0, 0, 0.12], "Si in a cycle": [0, 0, 0, 0, 0, 0, 0], "Pt from the precursor alone": [0, 0, 0, 0, 0, -0.023, -0.082], "still_changing_in_the_last_cycle": "400 °C", "at_125_°C_where_the_cycles_give_no_growth": {"left_on_each_nm2": {"Pt*": 11, "PtF6*": 5.6, "Cl*": 5.1, "H*": 5.0}, "most_limiting_step": "PtF6* + H* → PtF5* + HF*, in the dose and purge of H2. Its barrier on the bare face is 1.26 eV. Made ten times faster both ways, it raises the growth a few cycles later from 0.00028 to 0.64, the most of 10 tried that pile up no residue. Over the last 20 of 200 more cycles the mean growth is 0.64 with that haste, and 0.11 without."}}, "optB88-vdW": {"outcomes": {"50 °C": "no growth of PtSi", "75 to 100 °C": "self-limited growth, off the film's composition", "125 to 400 °C": "no growth of PtSi", "425 to 650 °C": "self-limited growth, off the film's composition"}, "°C": [100, 150, 200, 250, 300, 350, 400], "Pt in a cycle": [0.21, 0, 0, 0, 0, -0.024, 0.13], "Si in a cycle": [0, 0, 0, 0, -0.005, -0.024, -0.024], "Pt from the precursor alone": [0, 0, 0, -0.014, -0.051, "etches all within reach", "etches all within reach"], "still_changing_in_the_last_cycle": "325 to 350 °C", "at_50_°C_where_the_cycles_give_no_growth": {"left_on_each_nm2": {"PtF6*": 6.9, "Cl*": 5.1, "H*": 5.0}, "most_limiting_step": "PtF6* + H* → PtF5* + HF*, in the dose and purge of SiHCl3. Its barrier on the bare face is 1.08 eV. Made ten times faster both ways, it raises the growth a few cycles later from 0.023 to 0.064, the most of 8 tried that pile up no residue. Over the last 20 of 200 more cycles the mean growth is 0.13 with that haste, and 7e-05 without."}}, "RPBE": {"outcomes": {"50 to 300 °C": "no growth of PtSi", "325 to 575 °C": "self-limited growth, off the film's composition", "600 °C": "no growth of PtSi", "625 °C": "etching", "650 °C": "etching; a dose converts or removes nearly all of the main solid within reach, so the amounts may depend on that assumed depth"}, "°C": [100, 150, 200, 250, 300, 350, 400], "Pt in a cycle": [0, 0, 0, 0, -0.0072, 0.49, 0.66], "Si in a cycle": [0, 0, 0, 0, -0.0073, 0, 0], "Pt from the precursor alone": [0, 0, 0, 0, -0.0061, -0.13, "etches all within reach"], "at_300_°C_where_the_cycles_give_no_growth": {"left_on_each_nm2": {"F*": 9.8, "Pt*": 7.4, "H*": 3.2, "Cl*": 2.1}, "most_limiting_step": "None was found within a few cycles, but making F* + H* → HF* ten times faster both ways helps later. Over the last 20 of 200 more cycles the mean growth is 0.45 with that haste, and 0.061 without. No other step was followed so long."}}, "rev-vdW-DF2, if every adsorbate crowds every other": {"50 to 75 °C": "no growth of PtSi", "100 °C": "no growth of PtSi, with solid PtF4 favoured", "125 to 150 °C": "no growth of PtSi, with solid PtF5 favoured", "175 to 650 °C": "no growth of PtSi"}, "rev-vdW-DF2, if a metal atom can join or leave the film with one halogen, as at a kink": {"50 to 325 °C": "no growth of PtSi", "350 to 650 °C": "self-limited growth, off the film's composition"}}, "one_simulated_cycle": {"about": "Cycle 100 of rev-vdW-DF2's simulation at 375 °C, on each nm². Only the largest amounts are given.", "doses": [{"dose": "PtF6", "gases_given_off_less_taken_up": {"PtF6(g)": -2.1, "PtF4(g)": 1.5, "F2(g)": 0.77, "HF(g)": 0.15, "PtF5(g)": 0.039, "F(g)": 0.032}, "left_after_its_purge": {"Pt*": 13, "F*": 12, "Cl*": 5.0}, "change_in_solids": {"Pt(s)": 0.59}}, {"dose": "SiHCl3", "gases_given_off_less_taken_up": {"SiHCl3(g)": -0.043, "HF(g)": 0.043, "SiF4(g)": 0.03, "SiCl2F2(g)": 0.0066, "SiCl3F(g)": 0.0061}, "left_after_its_purge": {"Pt*": 13, "F*": 11, "Cl*": 5.1}, "change_in_solids": {}}, {"dose": "H2", "gases_given_off_less_taken_up": {"HF(g)": 4.7, "H2(g)": -2.5, "HCl(g)": 0.098}, "left_after_its_purge": {"Pt*": 13, "F*": 6.6, "Cl*": 5.0, "H*": 0.15}, "change_in_solids": {}}]}, "simulated_window_up_to_400_°C": {"rev-vdW-DF2": "none", "r²SCAN+rVV10": "none", "optB88-vdW": "none", "RPBE": "none", "agreement": "No functional has one.", "rev-vdW-DF2, if every adsorbate crowds every other": "none", "rev-vdW-DF2, if a metal atom can join or leave the film with one halogen, as at a kink": "none", "self-limited growth, without the window's other conditions": {"rev-vdW-DF2": "350 to 400 °C", "r²SCAN+rVV10": "150 to 175 °C", "optB88-vdW": "75 to 100 °C", "RPBE": "325 to 400 °C"}}}